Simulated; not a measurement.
{"formula": "CuHgCr4S8", "space_group": "F-43m", "property": "band gap", "method": {"name": "HSE06, without phonons or spin–orbit coupling", "program": "dft", "known_error": "In our tests HSE06 left no gap in two magnets that are measured to have one of about 1 eV or more."}, "notes": ["The calculation keeps the crystal's symmetry, so it could miss a gap that needs orbitals or charges to order, or atoms to pair.", "The remaining notes are on the crystal's structure and ground state.", "Without a U, r²SCAN can turn an insulating sulfide or selenide with moments into a metal, as r²SCAN did GaV₄S₈ in our tests, though most such metals had no gap in HSE06 either.", "r²SCAN can give a metal moments that are too large, or that the real one lacks, and can choose the wrong order."], "values": {"band_gap_eV": 0.0}, "structure": {"cell": {"a": 10.077}, "sites": [["Cu", "4a", 0, 0, 0], ["Hg", "4c", 0.25, 0.25, 0.25], ["Cr", "16e", 0.6273, 0.6273, 0.6273], ["S", "16e", 0.3908, 0.3908, 0.3908], ["S", "16e", 0.8671, 0.8671, 0.8671]], "relaxed_in": "r²SCAN", "starting_structure": "a calculated one, made by putting other elements into a structure from the Materials Project or the Crystallography Open Database and relaxing it with the learned potential PET-OMat"}, "ground_state": {"method": "r²SCAN", "program": "dft", "energy_above_hull_meV_per_atom": 22, "band_gap_eV": 0.0, "band_gap_with_spin_orbit_eV": 0.0, "magnetic_order": "ferromagnetic"}, "notes_on_the_results": {"notes": ["It isn't counted as a half-metal in HSE06: the minority spin has a gap of 1.38 eV, but the Fermi level lies at or beyond its lower edge.", "The remaining notes are on the crystal's structure and ground state.", "The ground state's Fermi level lies about 0.2 eV below a gap of about 0.4 eV, with 1 hole between them for every 14 atoms."]}, "run_times": {"this_property": ["HSE06 single point with band energies, 2 runs (14 atoms, 4×4×4 k-mesh, bands at 2 k-points, spin-polarised): 42 s to 1.9 min each on 16 vCPUs.", "PBEsol+U single point, 6 runs (14 atoms, 2×2×2 k-mesh, spin-polarised): 6 to 10 s each on 4 vCPUs (Intel Xeon), summing to 54 s.", "PBEsol+U search for the lowest filling of the orbitals (14 atoms, 2×2×2 k-mesh, spin-polarised, light settings): 7 s on 4 vCPUs (Intel Xeon).", "Together these used 46 vCPU-minutes."]}}